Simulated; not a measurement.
{"reaction": "Lu(OtBu)3 → Lu(OH)(OtBu)2 + Me2C=CH2", "what": "Loss of an alkene from OtBu in tris(tert-butoxo)lutetium, in the gas", "ligands": {"OtBu": "tert-butoxo", "OH": "hydroxo"}, "about": "Each species is calculated as one uncharged molecule in vacuum, in its lowest form found, whatever its form in a real solid, liquid or vapour. Molecules are chosen to fill series, and some have never been made.", "series": ["Loss of an alkene from OtBu in M(OtBu)3, in the gas", "Loss of an alkene from X in LuX3, in the gas"], "method": {"program": "The DFT code, in Gaussian basis sets, with all electrons and scalar relativity (X2C).", "structures": "Shapes, conformers and spins were searched with the learned potential OrbMol-v2. The lowest few of each spin were then relaxed in PBE0-D3(BJ), which also gave the harmonic vibrations. That used x2c-TZVPPall on C and H, and the energies' basis on other atoms.", "energies": "Single points on those structures, each with a search for lower electronic states, in x2c-TZVPPall (quadruple zeta from K on) with added diffuse functions, and with no counterpoise correction. Open shells are unrestricted, and so is a singlet where that lowers it. Each species has the spin that is lowest in ωB97M-V, which is the main method. ωB97M(2) is a double hybrid.", "thermal_terms": "An ideal gas at 1 bar, of rigid rotors with PBE0-D3(BJ)'s unscaled harmonic vibrations. The entropy of modes under about 100 cm⁻¹ is damped by Grimme's formula. Only one conformer counts, so entropies and free energies of floppy molecules are rough. All the methods share these terms, and the spin–orbit shift.", "charges_and_bond_orders": "Intrinsic charges and spin populations come from the DFT code's own form of intrinsic atomic orbitals, and bond orders are Wiberg–Mayer indices in similar orbitals.", "spin_orbit_coupling": "Its shift is that of self-consistent two-component PBE0, in a triple-zeta basis with spin–orbit core potentials on heavy atoms. A light degenerate radical has its first-order lowering instead, and a free F, Cl or Br atom has its hydride's shift plus that lowering (an atom's from the DFT code's built-in PBE atom)."}, "check_against_measurements": "This kind of step is unchecked, as the check had no such case. On 16 measured enthalpies of reductive elimination (of H2, CH4, SiH4 or a halogen, mostly from groups 13 and 14), ωB97M-V is off by a mean of 11 kJ/mol (3.7%), and passes the marks that were set beforehand.", "check_of_the_search": "Of 139 random reactions that were searched again, with 2.5 times the effort and other random starts, 0 of 263 species and 2 of 32 saddles came out over 4 kJ/mol lower. The largest fall in a barrier was 41 kJ/mol (13%). The reaction enthalpies moved by a mean of 0.1 kJ/mol (0.04%). That leaves out 1 whose repeat hadn't ended.", "products_less_reactants": {"enthalpy_at_298_K_kJ_per_mol": {"ωB97M-V": 65.2, "PBE0-D3(BJ)": 71.4, "r²SCAN-D4": 68.4, "ωB97M(2)": 69.7}, "agreement": "The 4 values agree on its sign. They span 6 kJ/mol, or 10% of ωB97M-V's.", "its_parts_kJ_per_mol": {"ωB97M-V electronic energy": 75.4, "spin–orbit shift": 0.0, "PBE0-D3(BJ) zero-point energy": -12.5, "heating to 298 K": 2.2}, "PBE0-D3(BJ)_entropy_at_298_K_J_per_mol_K": 176, "ωB97M-V_Gibbs_energy_at_1_bar_kJ_per_mol": {"298 K": 13, "500 K": -26, "700 K": -64}, "D3(BJ)_dispersion's_part_of_PBE0's_value_kJ_per_mol": 12.3}, "barrier": {"path": "One step, in the reactant's spin, in which a hydrogen moves from the alkyl group's second carbon to the ligand's donor atom, whose bond to that group breaks. No other mechanism was searched, and one may be faster.", "search": "It's the lowest found in 48 tries with the learned potential OrbMol-v2, refined in PBE0-D3(BJ). It was followed downhill to both sides in PBE0-D3(BJ) too.", "check_against_measurements": "This kind of step is unchecked, as the check had no such case. A check on 9 measured activation energies (of β-hydride elimination from alkyls of B, Al and Ga, and of the decay of SiH4, Si2H6 and GeH4) missed its marks, as only 5 gave a saddle in PBE0. With ωB97M-V added for such saddles, 9 of the same cases give one, and ωB97M-V is off by a mean of 10 kJ/mol (6.3%), and most on Si2H6, whose saddle lies under its products. Its changes between like molecules are 83% off, and too few are clear for a verdict.", "from_the_separate_reactants_to_the_saddle_without_tunnelling": {"enthalpy_at_298_K_kJ_per_mol": {"ωB97M-V": 272.3, "PBE0-D3(BJ)": 264.9, "r²SCAN-D4": 249.8, "ωB97M(2)": 272.6}, "agreement": "The 4 values agree on its sign. They span 23 kJ/mol, or 8% of ωB97M-V's.", "its_parts_kJ_per_mol": {"ωB97M-V electronic energy": 292.5, "spin–orbit shift": -0.3, "PBE0-D3(BJ) zero-point energy": -20.5, "heating to 298 K": 0.5}, "PBE0-D3(BJ)_entropy_at_298_K_J_per_mol_K": -7, "ωB97M-V_Gibbs_energy_at_1_bar_kJ_per_mol": {"298 K": 274, "500 K": 276, "700 K": 278}, "D3(BJ)_dispersion's_part_of_PBE0's_value_kJ_per_mol": -4.6}, "saddle_in_PBE0-D3(BJ)": {"imaginary_wavenumber_cm⁻¹": 1995, "breaking": [{"bond": "C–H", "length_Å": 1.383, "order": 0.41}, {"bond": "O–C", "length_Å": 1.905, "order": 0.43}], "forming": [{"bond": "O–H", "length_Å": 1.253, "order": 0.37}], "moving_hydrogen's_intrinsic_charge_e": 0.34, "centre's_intrinsic_charge_e": 1.33, "atoms_Å": "Lu 0.000 0.000 0.000; C 4.080 -0.723 0.370; C 3.341 0.366 -0.402; C 3.611 0.223 -1.896; C 3.788 1.743 0.078; O 1.970 0.233 -0.177; H 5.159 -0.658 0.220; H 3.873 -0.631 1.438; H 3.743 -1.708 0.042; H 4.674 0.326 -2.123; H 3.280 -0.758 -2.244; H 3.063 0.988 -2.450; H 3.578 1.854 1.144; H 4.858 1.893 -0.078; H 3.247 2.522 -0.463; C -3.304 -1.392 1.467; C -2.471 -2.508 0.927; C -1.981 -3.511 1.814; C -2.685 -2.849 -0.512; O -0.763 -1.670 0.837; H -4.336 -1.749 1.557; H -2.965 -1.099 2.460; H -3.303 -0.523 0.807; H -0.894 -2.700 1.538; H -2.285 -3.451 2.853; H -1.851 -4.511 1.415; H -1.915 -3.533 -0.866; H -2.704 -1.962 -1.145; H -3.653 -3.354 -0.602; C -2.796 2.853 -1.231; C -2.112 1.725 -1.997; C -1.203 2.303 -3.077; C -3.160 0.814 -2.627; O -1.343 0.978 -1.102; H -3.427 2.440 -0.442; H -3.419 3.462 -1.888; H -2.047 3.501 -0.770; H -0.701 1.496 -3.615; H -0.439 2.938 -2.624; H -1.765 2.900 -3.798; H -2.673 -0.008 -3.156; H -3.787 1.357 -3.337; H -3.803 0.391 -1.853"}}, "rates": {"method": "Transition-state theory for this one path, with no tunnelling or recrossing. It's capped where the step or its reverse would outrun the collisions of hard spheres 5 Å across. It's the forward rate alone, in the high-pressure limit, so a small molecule at a reactor's pressure can be far slower, and a surface far faster. The rates aren't checked against measurements, and an error of 10 kJ/mol changes one 8-fold at 300 °C. The methods share their entropies, whose error can be tenfold too, and isn't in the spread.", "200 °C": {"log10_of_the_rate_per_s": {"ωB97M-V": -17.5, "PBE0-D3(BJ)": -16.7, "r²SCAN-D4": -15.0, "ωB97M(2)": -17.5}, "spread_across_methods_in_powers_of_ten": 2.5, "in_ωB97M-V": {"set_by": "the saddle", "ΔH_kJ_per_mol": 273, "log10_of_the_prefactor_of_exp(−ΔH/RT)_per_s": 12.7}}, "300 °C": {"log10_of_the_rate_per_s": {"ωB97M-V": -12.1, "PBE0-D3(BJ)": -11.5, "r²SCAN-D4": -10.1, "ωB97M(2)": -12.2}, "spread_across_methods_in_powers_of_ten": 2.1, "in_ωB97M-V": {"set_by": "the saddle", "ΔH_kJ_per_mol": 273, "log10_of_the_prefactor_of_exp(−ΔH/RT)_per_s": 12.8}}, "400 °C": {"log10_of_the_rate_per_s": {"ωB97M-V": -8.4, "PBE0-D3(BJ)": -7.8, "r²SCAN-D4": -6.6, "ωB97M(2)": -8.4}, "spread_across_methods_in_powers_of_ten": 1.8, "in_ωB97M-V": {"set_by": "the saddle", "ΔH_kJ_per_mol": 273, "log10_of_the_prefactor_of_exp(−ΔH/RT)_per_s": 12.8}}}, "species": [{"species": "Lu(OtBu)3", "name": "tris(tert-butoxo)lutetium", "formula": "C12H27LuO3", "spin": "singlet", "starts_relaxed": {"by the learned potential": 48, "by DFT, until clearly higher": 1}, "in_PBE0-D3(BJ)": {"bonds_to_the_centre": [{"ligand": "OtBu", "count": 3, "distances_Å": {"Lu–O": 1.989}, "bond_order": 0.92, "relaxed_force_constant_N_per_m": 322, "ligand's_intrinsic_charge_e": -0.45}], "angles_degrees": {"O–Lu–O": [120]}, "centre's_charge_e": {"intrinsic": 1.33, "Bader": 2.22}, "dipole_moment_D": 0.17, "highest_filled_level_eV": -7.01, "orbital_gap_eV": 5.5, "zero_point_energy_kJ_per_mol": 983.5, "entropy_at_298_K_J_per_mol_K": 704, "strongest_harmonic_infrared_bands_[cm⁻¹,km/mol]": [[1059, 735], [1240, 878], [3041, 200], [3125, 282], [3129, 263]], "atoms_Å": "Lu 0.000 0.000 0.000; C 3.914 -1.191 0.630; C 3.383 0.103 0.024; C 3.874 0.251 -1.413; C 3.838 1.297 0.855; O 1.988 0.065 0.021; H 5.006 -1.203 0.655; H 3.544 -1.305 1.651; H 3.572 -2.047 0.045; H 4.964 0.293 -1.460; H 3.537 -0.597 -2.012; H 3.472 1.165 -1.853; H 3.473 1.201 1.880; H 4.927 1.372 0.885; H 3.440 2.222 0.433; C -3.124 -2.218 1.542; C -1.643 -2.572 1.462; C -1.081 -2.804 2.860; C -1.448 -3.821 0.609; O -0.955 -1.512 0.869; H -3.704 -3.024 1.997; H -3.261 -1.314 2.139; H -3.518 -2.030 0.541; H -0.016 -3.034 2.802; H -1.206 -1.905 3.468; H -1.588 -3.631 3.362; H -0.386 -4.062 0.534; H -1.835 -3.651 -0.398; H -1.968 -4.681 1.035; C -2.180 3.451 -0.707; C -1.764 2.351 -1.678; C -0.891 2.934 -2.784; C -3.000 1.690 -2.278; O -1.030 1.391 -0.980; H -2.790 3.030 0.095; H -2.758 4.229 -1.209; H -1.295 3.912 -0.263; H -0.580 2.145 -3.471; H 0.005 3.386 -2.354; H -1.425 3.697 -3.355; H -2.705 0.894 -2.964; H -3.610 2.410 -2.829; H -3.611 1.252 -1.486"}}, {"species": "Lu(OH)(OtBu)2", "name": "bis(tert-butoxo)(hydroxo)lutetium", "formula": "C8H19LuO3", "spin": "singlet", "starts_relaxed": {"by the learned potential": 40, "by DFT, until clearly higher": 2}, "in_PBE0-D3(BJ)": {"bonds_to_the_centre": [{"ligand": "OH", "count": 1, "distances_Å": {"Lu–O": 1.994}, "bond_order": 0.94, "relaxed_force_constant_N_per_m": 323, "ligand's_intrinsic_charge_e": -0.47}, {"ligand": "OtBu", "count": 2, "distances_Å": {"Lu–O": 1.987}, "bond_order": 0.92, "relaxed_force_constant_N_per_m": 319, "ligand's_intrinsic_charge_e": -0.45}], "angles_degrees": {"O–Lu–O": [118, 121]}, "centre's_charge_e": {"intrinsic": 1.36, "Bader": 2.23}, "dipole_moment_D": 0.13, "highest_filled_level_eV": -7.15, "orbital_gap_eV": 5.64, "zero_point_energy_kJ_per_mol": 687.8, "entropy_at_298_K_J_per_mol_K": 590, "strongest_harmonic_infrared_bands_[cm⁻¹,km/mol]": [[603, 177], [1059, 358], [1239, 413], [1263, 196], [3125, 204]], "atoms_Å": "Lu 0.000 0.000 0.000; O -1.762 -0.922 -0.145; H -2.601 -1.362 -0.204; C -0.091 4.065 0.792; C 0.381 2.914 1.674; C -0.420 2.888 2.971; C 1.868 3.063 1.977; O 0.176 1.713 0.991; H 0.045 5.029 1.286; H -1.150 3.945 0.556; H 0.473 4.076 -0.143; H -1.481 2.756 2.753; H -0.294 3.813 3.537; H -0.092 2.055 3.597; H 2.077 3.995 2.506; H 2.442 3.056 1.048; H 2.210 2.232 2.596; C 3.373 -2.353 -0.422; C 2.818 -1.284 -1.357; C 2.527 -1.888 -2.727; C 3.814 -0.137 -1.489; O 1.629 -0.791 -0.818; H 4.305 -2.773 -0.805; H 3.569 -1.925 0.563; H 2.650 -3.164 -0.310; H 1.796 -2.692 -2.633; H 3.432 -2.292 -3.185; H 2.116 -1.126 -3.393; H 4.766 -0.478 -1.901; H 3.412 0.636 -2.147; H 4.001 0.311 -0.510"}}, {"species": "Me2C=CH2", "name": "isobutene", "formula": "C4H8", "smiles": "C=C(C)C", "spin": "singlet"}], "run_times": ["search over shapes, conformers and spins, with the learned potential OrbMol-v2, 3 runs (12 to 43 atoms): 18 to 322 s each on 4 vCPUs (AMD EPYC, Intel Xeon).", "PBE0-D3(BJ) relaxations and vibrations, in the DFT code, 2 runs (31 to 43 atoms): 528 to 1,068 s each on 16 vCPUs (AMD EPYC, Intel Xeon).", "single points in four functionals, with PBE0's charges and bond orders, in the DFT code, 3 runs (31 to 43 atoms): 254 to 422 s each on 16 vCPUs (AMD EPYC).", "PBE0-D3(BJ) relaxations and vibrations, in the DFT code (12 atoms): 16 s on 4 vCPUs (AMD EPYC).", "single points in four functionals, with PBE0's charges and bond orders, in the DFT code (12 atoms): 53 s on 4 vCPUs (AMD EPYC).", "PBE0 single points without and with spin–orbit coupling, in the DFT code, 3 runs (31 to 43 atoms): 43 to 53 s each on 16 vCPUs (AMD EPYC).", "PBE0 single points without and with spin–orbit coupling, in the DFT code (12 atoms): 4 s on 4 vCPUs (AMD EPYC).", "search for the saddle point, with the learned potential OrbMol-v2 (43 atoms): 1,715 s on 4 vCPUs (AMD EPYC).", "PBE0-D3(BJ) saddle search and vibrations, in the DFT code (43 atoms): 1,849 s on 16 vCPUs (AMD EPYC)."]}